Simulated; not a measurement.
{"formula": "GdFeO3", "space_group": "Pnma", "property": "the thermal expansion, the Grüneisen parameter, and the volume and bulk modulus when warm", "method": {"name": "quasi-harmonic phonons, starting from the crystal as relaxed in r²SCAN+U (U = 2.5 eV on Fe)", "program": "The DFT code; the learned potential PET-OMat", "settings": {"functional": "r2SCAN+U", "axes": false}, "run_in": "r²SCAN+U", "by_quantity": ["bulk modulus: r²SCAN+U, Reuss's bound at 300 K", "Grüneisen parameter: r²SCAN+U, quasi-harmonic to first order, at 300 K", "heat capacity: r²SCAN+U, quasi-harmonic to first order, at constant pressure, with the electrons' part, if any, at 300 K", "linear thermal expansion: r²SCAN+U, quasi-harmonic to first order, at 300 K; a mean over directions", "mean linear thermal expansion: r²SCAN+U, quasi-harmonic to first order; a mean over directions"], "in_general": "Phonons at a few wavevectors are calculated with the crystal pulled and pushed, after relaxing it in the chosen functional. Grüneisen's relation gives the expansion, at the volume of 0 K. Further anharmonicity and magnetic disorder are left out. For 50 simple crystals at 300 K, PBEsol and r²SCAN were typically 5–10% off measurement, and one time in ten a quarter off (Adachi, 2009; Corruccini and Gniewek, 1961; others). The DFT code gives the forces and stresses. Our own scripts take the compliance and the phonons by finite differences, and sum over the modes. Learned potentials, on structures that they relaxed, usually guide the choice of wavevectors and swelling.", "caveats": ["Learned potentials only chose its wavevectors and screened its stability.", "This first-order formula was chosen here over the full quasi-harmonic one because it matched measured expansions better, and this crystal may have been among those compared."]}, "structure": {"cell": {"a": 5.619, "b": 7.684, "c": 5.348}, "sites": [["Gd", "4c", 0.0638, 0.25, 0.4832], ["Fe", "4a", 0, 0, 0], ["O", "4c", 0.4653, 0.25, 0.604], ["O", "8d", 0.1988, 0.554, 0.6968]], "relaxed_in": "r²SCAN+U (U = 2.5 eV on Fe)", "starting_structure": "a measured one from the Crystallography Open Database"}, "values": {"mean_linear_thermal_expansion_at_300_K_by_r²SCAN+U_in_10⁻⁶/K": 8.2, "mean_linear_thermal_expansion_from_300_to_1000_K_by_r²SCAN+U_in_10⁻⁶/K": 9.5, "mean_Grüneisen_parameter_at_300_K_by_r²SCAN+U": 1.59, "thermal_pressure_coefficient_at_300_K_by_r²SCAN+U_in_MPa/K": 4.58, "Reuss_bulk_modulus_at_300_K_by_r²SCAN+U_in_GPa": "183.3 (and 191.1 at 0 K without vibrations)", "heat_capacity_at_constant_pressure_at_300_K_by_r²SCAN+U_in_J/(K·mol_of_atoms)": 20.4, "volume_at_300_K_with_vibrations_by_r²SCAN+U_in_Å³_per_atom": "11.67 (and 11.54 without them)", "mean_linear_thermal_expansion_at_300_K_in_the_full_quasi-harmonic_approximation_by_r²SCAN+U_in_10⁻⁶/K": 8.5, "share_of_the_positive_part_of_the_expansion_at_300_K_that_modes_with_a_negative_Grüneisen_parameter_cancel_by_r²SCAN+U_in_%": 0}, "notes_on_the_results": {"notes": ["Thermal expansion, quasi-harmonic to first order, in the DFT code with r²SCAN+U. The phonons are frozen waves at one special wavevector, in a supercell of 40 atoms, with the crystal pulled and pushed by up to 0.8%. The wavevectors were chosen by the learned potential PET-OMat, which gives 8.7 × 10⁻⁶/K for the mean coefficient, on a structure that the potential relaxed and DFT didn't. In our tests such a set typically missed a denser one's mean coefficient by 1%, and one time in ten by 4%.", "At 300 K the mean linear coefficient is 8.2 × 10⁻⁶/K. The mean coefficient is 3.5 at 100 K, 6.7 at 200 K, 8.9 at 400 K, 9.3 at 500 K, 9.7 at 700 K, 9.9 at 1000 K and 10.0 at 1300 K, and averages 9.5 from 300 to 1000 K. The modes and the stiffness are kept as at 0 K, so a real crystal's coefficient usually rises further when hot.", "At 300 K the coefficient is the mean Grüneisen parameter, 1.59, times the heat capacity, 2.87 J/(K cm³), over three times the bulk modulus, 186.3 GPa by Reuss's bound, all at the volume that zero-point motion gives at 0 K. The first two multiply to the thermal pressure coefficient, by which the pressure rises at fixed volume: 4.58 MPa/K. The full quasi-harmonic approximation, which lets the crystal soften as it swells and here, as a simplification, takes each frequency as a straight line in the strain, gives 8.5 × 10⁻⁶/K, and in insulators tends to overshoot.", "The lowest third of the modes, at 144 cm⁻¹ on average and with 55% of their kinetic energy on Gd, have a Grüneisen parameter of 1.70, and add 3.4 × 10⁻⁶/K to the mean coefficient. For the middle third (309 cm⁻¹, 63% on O) those are 1.48 and 2.6, and for the highest (503 cm⁻¹, 96% on O) 1.59 and 2.1. In our test, a finer set of wavevectors typically moved such a parameter by under 0.1, but by up to 0.4, and a frequency by up to 6%. No mode at these wavevectors has a negative Grüneisen parameter.", "Zero-point motion changes the static crystal's volume by +0.68%, and warming to 300 K by a further +0.43%, which makes 11.67 Å³ per atom. That takes the bulk modulus from the static crystal's 191.1 GPa to 183.3. The heat capacity at 300 K is 20.1 J/(K·mol of atoms) at constant volume, and 20.4 at constant pressure.", "The calculated modes' frequencies follow, in cm⁻¹ at the volume of 0 K, with each one's Grüneisen parameter under an even pressure in brackets. At q = (1/2, 0, 0): 2 × 78 (1.87), 2 × 86 (2.17), 2 × 100 (2.48), 2 × 103 (1.23), 2 × 120 (1.77), 2 × 125 (0.71), 2 × 163 (1.66), 2 × 218 (1.85), 2 × 220 (1.87), 2 × 222 (1.36), 2 × 242 (1.86), 2 × 257 (1.47), 2 × 263 (1.32), 2 × 281 (0.81), 2 × 309 (1.51), 2 × 312 (1.31), 2 × 332 (1.28), 2 × 346 (1.98), 2 × 354 (1.27), 2 × 397 (2.02), 2 × 411 (1.28), 2 × 420 (1.26), 2 × 447 (2.04), 2 × 456 (2.34), 2 × 491 (1.63), 2 × 511 (1.08), 2 × 512 (2.14), 2 × 530 (0.93), 2 × 619 (1.46), 2 × 630 (1.63). Here q is in the reciprocal axes of the conventional cell.", "In DFT the crystal is stable at the wavevectors that were calculated, near the volume that zero-point motion gives it, and hasn't been tested elsewhere. It is stable throughout the zone in the learned potential PET-OMat, on a structure that the potential relaxed and DFT didn't. Left out are defects, melting and other changes of phase, and any anharmonicity beyond the modes' shift with strain. The spins keep their order at 0 K, so what its loss does to the volume, which makes Invar and other magnets shrink, is left out too."], "on_the_method": {"caveats": ["The wavevectors were chosen by the learned potential PET-OMat, which gives 8.7 × 10⁻⁶/K for the mean coefficient, on a structure that the potential relaxed and DFT didn't. In our tests such a set typically missed a denser one's mean coefficient by 1%, and one time in ten by 4%.", "For the middle third (309 cm⁻¹, 63% on O) those are 1.48 and 2.6, and for the highest (503 cm⁻¹, 96% on O) 1.59 and 2.1. In our test, a finer set of wavevectors typically moved such a parameter by under 0.1, but by up to 0.4, and a frequency by up to 6%."]}}, "run_times": {"this_calculation": ["The learned potential PET-OMat, relaxation, and quasi-harmonic phonons in supercells (20-atom unit cell): 92 s on 4 vCPUs (Intel Xeon).", "r²SCAN+U single point, 68 runs (spin-polarised): from 35 s (20 atoms, 96 k-points) to 4.2 min (40 atoms, 36 k-points) on 16 vCPUs, summing to 1.8 h.", "Together these used 29 vCPU-hours."]}}